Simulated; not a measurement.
{"formula": "Ti2RuAl3", "space_group": "P6_3/mmc", "property": "a calculation that gave no result", "of": {"calculation": "magnetocrystalline anisotropy", "settings": {"functional": "r2SCAN", "self-consistent": false}}, "method": {"name": "magnetocrystalline anisotropy, for the crystal as relaxed in r²SCAN", "program": "dft"}, "caution": "The crystal's structure or ground state is in some doubt; see the notes after the results.", "structure": {"cell": {"a": 5.111, "c": 8.18}, "sites": [["Ti", "4f", "1/3", "2/3", 0.0561], ["Ru", "2a", 0, 0, 0], ["Al", "6h", 0.8323, 0.6646, 0.25]], "relaxed_in": "r²SCAN", "starting_structure": "a calculated one from the Alexandria database"}, "ground_state": {"method": "r²SCAN", "program": "dft", "energy_above_hull_meV_per_atom": 64, "magnetic_order": "ferromagnetic"}, "notes_on_the_results": {"notes": ["The anisotropy is not settled, since the spins' response to spin–orbit coupling could not be solved.", "The remaining notes are on the crystal's structure and ground state.", "DFT often gives a metal weak moments that the real one lacks, so this one's may not be real."]}, "run_times": {"this_calculation": ["r²SCAN single point with force-theorem magnetic anisotropy, stopped by an error (12 atoms, 320 k-points, spin-polarised): 19 s on 16 vCPUs (Intel Xeon)."]}}